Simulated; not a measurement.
{"formula": "SrSO4", "space_group": "Pnma", "property": "doping limits", "method": {"name": "r²SCAN supercells of the charged native defects, at one k-point, corrected for their size, and set against HSE06's band edges", "program": "VASP 6.6.1, with our DFT code for the band edges and the permittivity, and pydefect 0.10.1 for the correction", "known_error": "Where two crystals' limits differed by 0.75 eV or more, the one with the lower value had reached the higher measured carrier density in 26 of 26 p-type pairs, mostly against three oxides, and 36 of 47 n-type ones, and in wide gaps the limits can be too hopeful by 0.7 eV or more."}, "notes": ["The limits are from vacancies of Sr, S and O; the vacancy of a whole SO₄ ion; interstitial Sr, S and O; the antisites O on Sr, O on S, Sr on O and S on O. Net charges are in brackets, with any spin. With its electrons paired, each is taken at its usual charges, or, if it has none, at growing charges of both signs, up to one that is too great for it, and beyond 4 only as far as its ions' full charges lead. Unpaired electrons are tried where one of those states has a level for them. A listed state needn't be the defect's stable one anywhere in the gap, and at a high charge may include carriers that the host traps beside it. No molecular ion was calculated as an interstitial. The supercell has 96 atoms, and its images lie 10.8 Å apart. There, at one mean-value k-point, away from Γ, VASP relaxed 104 defect structures with PBEsol, and then, with r²SCAN, each defect's best at each charge that it held. A relaxation stops, often at its first step in the second functional, once it is predicted to gain under 4 meV more in the first or 8 meV in the second, and that gain is counted. One that runs out of steps may have up to 50 meV left. The size correction (after Kumagai and Oba) uses a static permittivity of 8 to 38 by axis.", "A limit is the Fermi level at which the first of these native defects costs nothing, and says nothing of whether a dopant dissolves or is shallow.", "The remaining notes are on the crystal's structure and ground state.", "The gap in r²SCAN is typically 20 to 30% too narrow, by our tests."], "caution": "Some of these results are doubtful; see the notes after them.", "values": {"host_band_gap_eV": 8.09, "p_type_limit_above_valence_band_eV": 1.2, "n_type_limit_below_conduction_band_eV": 2.49, "growth_for_these_limits": "the best for each doping", "are_only_lower_bounds": true}, "structure": {"cell": {"a": 8.361, "b": 5.353, "c": 6.883}, "sites": [["Sr", "4c", 0.1838, 0.25, 0.1572], ["S", "4c", 0.0629, 0.25, 0.6842], ["O", "4c", 0.1952, 0.25, 0.542], ["O", "4c", 0.4057, 0.25, 0.9095], ["O", "8d", 0.0781, 0.0249, 0.8104]], "relaxed_in": "r²SCAN", "starting_structure": "a measured one from the Crystallography Open Database"}, "ground_state": {"method": "r²SCAN", "program": "our DFT code", "energy_above_hull_meV_per_atom": 0, "magnetic_order": "none"}, "notes_on_the_results": {"notes": ["Aligned by the mean electrostatic potential, HSE06's valence-band top lies 0.84 eV below r²SCAN's, and its conduction-band bottom 0.30 eV above r²SCAN's, whose gap is 6.96 eV with the supercell's settings. The chemical potentials are bounded by the crystal's competing phases, calculated in our DFT code with r²SCAN at 0 K, and by O₂ at 1000 K and 1 bar, with free energies from CODATA and the NIST-JANAF tables. Any lower form of its own formula is ignored.", "p-type limit: 1.20 eV, counted from the valence-band top into the gap. With the Fermi level there, the O vacancy (2+) costs nothing. This is in the growth that favours p-type doping most, with chemical potentials, counted from the elements at 0 K, of −8.58 eV for Sr, −1.55 eV for S and −1.10 eV for O, in equilibrium with O₂ gas at 1000 K and 1 bar and solid SrS₃O₁₀ (structure by analogy).", "In that growth, with the Fermi level at the valence-band top, the formation energies, in the order in which the donors would pin it, are −2.39 eV for the O vacancy (2+), −2.02 eV for the SO₄ vacancy (2+), −1.54 eV for Sr on O (4+), −0.67 eV for S on O (4+), −0.60 eV for interstitial S (4+), −0.15 eV for the O vacancy (+, spin 1/2), 0.51 eV for interstitial S (3+, spin 1/2), 0.65 eV for S on O (2+), 1.41 eV for S on O (3+, spin 1/2), 1.47 eV for Sr on O (3+, spin 1/2), 1.21 eV for interstitial Sr (2+), 2.89 eV for Sr on O (2+), 6.11 eV for O on Sr (3+, spin 1/2), 2.39 eV for S on O (+, spin 1/2), 5.67 eV for O on Sr (2+, spin 1), 3.66 eV for the SO₄ vacancy (+, spin 1/2), 5.49 eV for O on Sr (+, spin 1/2), 7.26 eV for interstitial Sr (+, spin 1/2) and 8.94 eV for Sr on O (+, spin 1/2). Where a defect costs more at a greater charge, by these energies it never takes that charge with the Fermi level in the gap. Around the O vacancy (2+), its nearest S (at first 1.49 Å away) moves about 0.75 Å outwards.", "n-type limit: 2.49 eV, counted from the conduction-band bottom into the gap. With the Fermi level there, the Sr vacancy (2−) costs nothing. This is in the growth that favours n-type doping most, with chemical potentials, counted from the elements at 0 K, of −3.55 eV for Sr, −1.38 eV for S and −2.40 eV for O, in equilibrium with solid SrO from the Materials Project and solid SrS from the Materials Project.", "In that growth, with the Fermi level at the conduction-band bottom, the formation energies, in the order in which the acceptors would pin it, are −4.99 eV for the Sr vacancy (2−), −4.07 eV for interstitial O (2−), −2.27 eV for S on O (2−), −3.29 eV for S on O (3−, spin 1/2), −3.25 eV for O on Sr (3−, spin 1/2), −3.77 eV for O on S (4−), −3.52 eV for O on Sr (4−), −1.46 eV for Sr on O (3−, spin 1/2), −0.63 eV for O on S (3−, spin 1/2), 0.42 eV for O on Sr (2−), 0.52 eV for Sr on O (2−), 0.53 eV for interstitial O (−, spin 1/2), 0.66 eV for S on O (−, spin 1/2), 3.56 eV for O on S (2−), 2.60 eV for the Sr vacancy (−, spin 1/2), 3.95 eV for Sr on O (−, spin 1/2), 5.21 eV for O on Sr (−, spin 1/2) and 7.36 eV for O on S (−, spin 1/2). For the S vacancy (6−), a lower form of O on S (4−), O on S (6−), O on S (8−), O on S (5−), Sr on O (4−), S on O (4−) and S on O (5−) there is only a rough estimate from PBEsol, by which each would pin the Fermi level later. Around the Sr vacancy (2−), its 10 nearest O (at first 2.52 to 2.97 Å away) move about 0.15 Å outwards.", "HSE06 often falls short in a gap this wide. DD-RSH-CAM, a hybrid whose exact exchange follows the crystal's screening in r²SCAN, puts the band edges 10.7 eV apart, by our DFT code and without spin–orbit coupling. In oxides that is often 0.5 eV or more too wide. With its edges in place of HSE06's, the same defects would give a p-type limit of 2.99 eV and an n-type limit of 3.28 eV. That can't be trusted across so large a difference, but the limits from HSE06 are probably too hopeful.", "Interstitial S (6+), interstitial S (5+), O on Sr (4+), O on S (2+), O on S (+), S on O (6+) and S on O (5+) are left out, since each doesn't hold that charge here, and takes electrons from the valence band or from distant atoms. Whether a defect holds a charge was tested only in PBEsol or r²SCAN, so a state that is left out might be held with the Fermi level between r²SCAN's band edge and HSE06's. One of the runs for each of O on Sr (4−), O on S (6−) and O on S (8−) gave no usable energy, so a cheaper form may have been missed. A hole or an electron in a wide orbital that is made of a band's own states is taken to move with that band's edge from r²SCAN to HSE06. The formation energies above include that change, which is 1.67 eV for O on Sr (2+, spin 1), 2.51 eV for O on Sr (3+, spin 1/2), 0.84 eV for O on Sr (+, spin 1/2) and 0.84 eV for the Sr vacancy (−, spin 1/2).", "Another form of this crystal is 2 meV per atom lower, so this one may be unstable to a distortion that this supercell can't hold."]}, "run_times": {"this_property": ["Our DFT code, r²SCAN single point (24 atoms, 36 k-points): 10 s on 4 vCPUs (AMD EPYC).", "Our DFT code, HSE06 single point with band energies (24 atoms, 24 k-points, bands at 3 k-points): 70 s on 16 vCPUs (AMD EPYC).", "Our DFT code, r²SCAN single point with band energies (24 atoms, 90 k-points, bands at 4 k-points): 19 s on 4 vCPUs (AMD EPYC).", "Our DFT code, r²SCAN DFPT Γ-point phonons, permittivity and Born charges with their ground state (24 atoms, 36 k-points, further k-points of its own for the field's response): 47 s on 16 vCPUs (AMD EPYC).", "pydefect, finite-size charge corrections, 140 runs: 2 to 4 s each on 4 vCPUs, summing to 6.5 min.", "Our DFT code, r²SCAN DFPT permittivity and Born charges with their ground state (24 atoms, 36 k-points, further k-points of its own for the field's response): 15 s on 16 vCPUs (AMD EPYC).", "Our DFT code, RPA@r²SCAN dielectric matrix at one q-point with its ground state (24 atoms, 2 k-points, 1,285 empty bands, 150 eV screening cutoff): 31 s on 16 vCPUs (AMD EPYC).", "Our DFT code, DD-RSH-CAM single point (24 atoms, 24 k-points): 75 s on 16 vCPUs (Intel Xeon).", "Our DFT code, DD-RSH-CAM's screened stand-in single point with band energies (24 atoms, 24 k-points, bands at 3 k-points): 69 s on 16 vCPUs (AMD EPYC).", "Its runs, timed or not, include those on the perfect crystal, and any on an element, but not those behind its hull of competing phases."]}}